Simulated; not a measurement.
{"formula": "LaMnNi4", "space_group": "Cmmm", "property": "magnetic ground state among collinear orders", "method": {"name": "r²SCAN", "program": "dft", "known_error": "On metals of V to Ni other than oxides and halides in our tests, it told rightly whether a magnet has a net moment or is an antiferromagnet in 82 of 96, made strong magnets' net moments 14% too large on average, and gave moments to 13 of 22 that have no magnetic order. Its competing phases and elements may have used any of our builds. Put on one zero, their energies agreed within 0.13 meV per atom in nine of ten, but about one magnetic run in fifty ended in another state."}, "notes": ["The moments are spins alone, and a site's is that within a sphere whose radius is about 0.4 of its atom's shortest bond.", "A label such as Ni1 counts that element's sites, in the structure's order.", "Moments that are too large can reverse the polarisation's sign, as they do in iron.", "In our tests r²SCAN made most magnetic metals' net moments too large, a few by over half. A weak moment can be several times too large, and even a large one may not be real."], "caution": "Some of these results are doubtful; see the notes after them.", "values": {"magnetic_order": "ferromagnetic", "kind_of_order_is_decided_in_this_method": true, "net_moment_μB_per_formula_unit": 4.9, "magnetisation_T": 0.64, "site_moments_μB": {"La": -0.11, "Mn": 3.63, "Ni1": 0.46, "Ni2": 0.37}, "spin_polarisation_at_fermi_level_percent": -46, "list_of_orders": [{"order": "parallel spins", "energy_meV_per_magnetic_atom": 0}, {"order": "spins opposed in half of the Mn–Mn pairs at 4.03 Å and none at 5.02 Å", "energy_meV_per_magnetic_atom": 21}, {"order": "spins opposed in all of the Mn–Mn pairs at 4.03 Å and none at 5.02 Å", "energy_meV_per_magnetic_atom": 23}, {"order": "spins opposed in none of the Mn–Mn pairs at 4.03 Å and half at 5.02 Å", "energy_meV_per_magnetic_atom": 100}]}, "measured": ["Measured on LaNi4Mn (alloy, P6/mmm): ordered moment 3.25 μB (for Mn, 30 K, neutron powder diffraction)."], "structure": {"cell": {"a": 5.062, "b": 8.678, "c": 4.034}, "sites": [["La", "2a", 0, 0, 0], ["Mn", "2c", 0.5, 0, 0.5], ["Ni", "4f", 0.25, 0.25, 0.5], ["Ni", "4i", 0, 0.3231, 0]], "relaxed_in": "r²SCAN", "starting_structure": "a guess, made by putting other elements into another crystal's structure, and relaxing or resizing it with learned potentials"}, "ground_state": {"method": "r²SCAN", "program": "dft", "energy_above_hull_meV_per_atom": 19}, "notes_on_the_results": {"notes": ["By their coarse meshes of k-points, the list's energies can be several meV off.", "The polarisation is averaged over about 0.1 eV, and is negative since it favours the minority spin.", "This is the lowest state found from eight collinear starts. The list's distances and energies, per Mn, are from rougher runs with fewer k-points, on the structure relaxed from parallel spins. With the two compared states relaxed and with the full k-points, the best other state of short period (spins opposed in all of the pairs at 4.03 Å and none at 5.02 Å) lies 26 meV per Mn higher. An order that turns over less often, as with two layers up and two down, or unevenly, as with one spin in four, lies closer to parallel spins, at +22 meV per Mn with the full k-points, but isn't counted as the best other state. The list leaves out further states, from +123 up."]}}